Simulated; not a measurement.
{"formula": "MgZn2O3", "space_group": "Cc", "property": "vacancy", "of": {"defect": "Zn vacancy", "site": ["Zn", "4a", 0.0005, 0.2495, 0.5022], "charge": 0}, "method": {"name": "r²SCAN supercell, relaxed in a fixed cell", "program": "dft", "known_error": "In 25 pure metals the vacancy's energy was 0.3 eV from the measured one on average and up to 1.1 eV off, and five vacancies other than O's in compounds with a gap were 0.2 to 1.1 eV too low; no alloy or metallic compound was checked, and of magnetic compounds only two oxides, whose O vacancies were 0.3 and 0.9 eV too high."}, "notes": ["It is in a supercell of 96 atoms that repeats every 11.2 Å.", "In the compound the chemical potential of Zn is at most its element's, and wherever it is lower, the vacancy costs less by as much.", "Only the neutral defect was calculated, though in a crystal with a gap a charged one may cost less.", "An element's sites are numbered in the order in which the structure lists them.", "The remaining notes are on the crystal's structure and ground state.", "The gap of an oxide of Zn, Cd, In or tetravalent Sn in r²SCAN is often half the real one."], "caution": "Some of these results are doubtful; see the notes after them.", "values": {"formation_energy_with_its_atom_put_in_its_element_eV": 6.52, "the_same_with_no_atom_moved_eV": 7.0, "element_as": "hcp Zn (space group P6_3/mmc)", "change_of_net_moment_muB": 2.0}, "structure": {"cell": {"a": 5.576, "b": 9.65, "c": 5.587, "beta": 109.62}, "sites": [["Mg", "4a", 0, 0.0844, 0], ["Zn", "4a", 0.0005, 0.2495, 0.5022], ["Zn", "4a", 0.0031, 0.4174, 0.0023], ["O", "4a", 0.3742, 0.0837, 0.1265], ["O", "4a", 0.377, 0.25, 0.6264], ["O", "4a", 0.3783, 0.4184, 0.1275]], "relaxed_in": "r²SCAN", "starting_structure": "a calculated one from the Alexandria database"}, "ground_state": {"method": "r²SCAN", "program": "dft", "energy_above_hull_meV_per_atom": 47, "magnetic_order": "none"}, "notes_on_the_results": {"notes": ["Of the sites that DFT relaxed, the cheapest is Zn1.", "Relaxing moves the nearest atoms: 4 O by 0.22 Å outwards.", "The crystal's gap in r²SCAN is 2.03 eV, and the vacancy leaves 2.0 empty states about 0.2 eV above the valence band. Its filled levels lie up to about 0.1 eV above the valence band.", "Many real oxides, nitrides and halides trap a hole on one or two anions beside a cation's vacancy, and a functional without exact exchange tends to spread it. So such a vacancy's empty levels may lie much deeper in the gap, and nothing here shows that it is a shallow acceptor.", "A learned potential (PET-OMat) gave DFT its first guesses, and found no other low minimum by pushing the atoms around this vacancy. Eight further starting structures for DFT had a new bond between two of the vacancy's anions. Those gave no clearly lower form. Also relaxed: Zn2 from its first guess, 0.01 eV higher (its largest move is O's 0.22 Å); Zn1 from a starting structure with bonded anions, 1.20 eV higher (its largest move is O's 0.92 Å, its shortest new contact is O–O at 1.51 Å and its highest filled level lies about 0.6 eV above the valence band); Zn2 from a starting structure with bonded anions, 1.22 eV higher (its largest move is O's 0.90 Å, its shortest new contact is O–O at 1.51 Å and its highest filled level lies about 0.6 eV above the valence band); Zn2 from a starting structure with bonded anions, 1.29 eV higher; Zn1 from a starting structure with bonded anions, 1.36 eV higher; Zn2 from a starting structure with bonded anions, 1.38 eV higher; Zn1 from a starting structure with bonded anions, 1.40 eV higher; Zn2 from a starting structure with bonded anions, 1.41 eV higher; Zn1 from a starting structure with bonded anions, 1.45 eV higher."]}, "run_times": {"this_property": ["The learned potential PET-OMat, relaxations of a supercell with a vacancy (95 atoms, 2 defect positions): 66 s on 16 vCPUs (AMD EPYC).", "r²SCAN relaxation in a fixed cell, 13 runs (4 k-points): from 23 s (96 atoms, 4 steps) to 59 s (95 atoms, spin-polarised, 4 steps) on 16 vCPUs (AMD EPYC), summing to 7.9 min.", "r²SCAN single point, 28 runs (95 atoms, spin-polarised): from 25 s (4 k-points) to 3.3 min (16 k-points) on 16 vCPUs (AMD EPYC), summing to 21 min.", "r²SCAN single point, 2 runs (12 atoms): 7 s (32 k-points) and 14 s (128 k-points) on 4 vCPUs (AMD EPYC).", "Together these used 8.0 vCPU-hours.", "Its runs, timed or not, include those on the perfect crystal, but not any shared ones behind its element's energy."]}}